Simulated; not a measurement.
{"formula": "C16H14", "space_group": "C2/c", "property": "electric field gradients and quadrupole couplings", "method": {"name": "r²SCAN+rVV10", "program": "dft", "known_error": "In our tests on 74 crystals, 83 quadrupole couplings of various elements lay typically 10% from the measured ones, and within 25% four times in five, though small ones can be far off."}, "notes": ["The gradients are for atoms at rest. Vzz is the tensor's principal value of largest size. A coupling is the size of eQVzz/h, for the isotope's tabulated quadrupole moment Q (Stone, IAEA, INDC(NDS)-0833, 2021). A site's number counts its element's sites in the structure's order.", "Our tests had no ²H. Where water or a CH₃, NH₃ or NH₄ group turns, a measured coupling is an average, and can be far smaller.", "The remaining notes are on the crystal's structure and ground state.", "In a crystal of molecules, the gap in r²SCAN+rVV10 was typically 35 to 45% narrower than by G₀W₀ in our tests."], "values": {"sites": {"C1": {"Vzz_1e21_V_per_m2": -0.41, "asymmetry": 0.09}, "C2": {"Vzz_1e21_V_per_m2": -0.3, "asymmetry": 0.28}, "C3": {"Vzz_1e21_V_per_m2": -0.39, "asymmetry": 0.18}, "C4": {"Vzz_1e21_V_per_m2": -0.3, "asymmetry": 0.22}, "C5": {"Vzz_1e21_V_per_m2": -0.25, "asymmetry": 0.69}, "C6": {"Vzz_1e21_V_per_m2": -0.28, "asymmetry": 0.25}, "C7": {"Vzz_1e21_V_per_m2": -0.28, "asymmetry": 0.34}, "C8": {"Vzz_1e21_V_per_m2": -0.39, "asymmetry": 0.13}, "H1": {"Vzz_1e21_V_per_m2": 2.86, "asymmetry": 0.0, "Vzz_axis": "towards a neighbouring C", "isotope": "2H", "quadrupole_coupling_size_MHz": 0.198, "highest_NQR_line_MHz": 0.148}, "H2": {"Vzz_1e21_V_per_m2": 2.86, "asymmetry": 0.01, "Vzz_axis": "towards a neighbouring C", "isotope": "2H", "quadrupole_coupling_size_MHz": 0.198, "highest_NQR_line_MHz": 0.149}, "H3": {"Vzz_1e21_V_per_m2": 2.86, "asymmetry": 0.0, "Vzz_axis": "towards a neighbouring C", "isotope": "2H", "quadrupole_coupling_size_MHz": 0.198, "highest_NQR_line_MHz": 0.148}, "H4": {"Vzz_1e21_V_per_m2": 2.85, "asymmetry": 0.0, "Vzz_axis": "towards a neighbouring C", "isotope": "2H", "quadrupole_coupling_size_MHz": 0.197, "highest_NQR_line_MHz": 0.148}, "H5": {"Vzz_1e21_V_per_m2": 2.86, "asymmetry": 0.0, "Vzz_axis": "towards a neighbouring C", "isotope": "2H", "quadrupole_coupling_size_MHz": 0.198, "highest_NQR_line_MHz": 0.149}, "H6": {"Vzz_1e21_V_per_m2": 2.83, "asymmetry": 0.01, "Vzz_axis": "towards a neighbouring C", "isotope": "2H", "quadrupole_coupling_size_MHz": 0.196, "highest_NQR_line_MHz": 0.147}, "H7": {"Vzz_1e21_V_per_m2": 2.85, "asymmetry": 0.0, "Vzz_axis": "towards a neighbouring C", "isotope": "2H", "quadrupole_coupling_size_MHz": 0.197, "highest_NQR_line_MHz": 0.148}}}, "structure": {"cell": {"a": 15.973, "b": 6.044, "c": 10.013, "beta": 100.13}, "sites": [["C", "8f", 0.0528, 0.2342, 0.0961], ["C", "8f", 0.0697, 0.2949, 0.9511], ["C", "8f", 0.1159, 0.0343, 0.1021], ["C", "8f", 0.1282, 0.3876, 0.1606], ["C", "8f", 0.1322, 0.0943, 0.9569], ["C", "8f", 0.145, 0.4487, 0.0156], ["C", "8f", 0.1912, 0.1879, 0.1669], ["C", "8f", 0.2084, 0.2475, 0.0208], ["H", "8f", 0.0095, 0.2294, 0.3741], ["H", "8f", 0.0208, 0.3383, 0.865], ["H", "8f", 0.1043, 0.1318, 0.6368], ["H", "8f", 0.1261, 0.5046, 0.2426], ["H", "8f", 0.1345, 0.0228, 0.3749], ["H", "8f", 0.1575, 0.3853, 0.4812], ["H", "8f", 0.2403, 0.1467, 0.2532]], "relaxed_in": "r²SCAN+rVV10", "starting_structure": "a measured one from the Crystallography Open Database"}, "ground_state": {"method": "r²SCAN+rVV10", "program": "dft", "energy_above_hull_meV_per_atom": 510, "magnetic_order": "none"}, "notes_on_the_results": {"notes": ["The remaining notes are on the crystal's structure and ground state.", "Its volume ends 7% smaller than in the measured structure from which it began. The calculation leaves out thermal and zero-point expansion."]}, "run_times": {"this_property": ["r²SCAN+rVV10 single point with electric field gradients (60 atoms, 72 k-points): 14 s on 16 vCPUs (Intel Xeon)."]}}